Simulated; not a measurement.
{"formula": "Pd4Ga", "space_group": "Fdd2", "property": "relaxed structure and formation energy", "method": {"name": "r²SCAN", "program": "dft", "known_error": "On alloys and other crystals with few anions or none in our tests, it missed measured formation enthalpies by 0.05 eV per atom and volumes by 1.5% on average. Its competing phases and elements may have used any of our builds. Put on one zero, their energies agreed within 0.13 meV per atom in nine of ten, but about one magnetic run in fifty ended in another state."}, "notes": ["A learned potential took the relaxation's first steps, and DFT finished it. No distortion of lower symmetry was looked for, except any that an order of spins or orbitals brings, so the crystal may be unstable against one.", "The hull is built from a list of measured and predicted phases of these elements, in the same method. Most of those were relaxed by a learned potential and then loosely by DFT, which in a few left the potential's cell as it was.", "In our tests the cohesive energies of 22 transition metals missed by 0.4 eV per atom on average, and a compound carries its elements' errors in proportion.", "The states at the Fermi level are averaged over about 0.1 eV.", "A label such as Pd1 counts that element's sites, in the structure's order.", "The formation energy is relative to fcc Pd (ferromagnetic in r²SCAN, unlike the real metal; the moments lower that metal by about 10 meV per Pd atom) and α-Ga.", "Our list of phases has no other structure of this formula, so none was compared."], "values": {"formation_energy_eV_per_atom": -0.345, "energy_above_hull_meV_per_atom": 69, "cohesive_energy_eV_per_atom": 4.19, "band_gap_eV": 0.0, "states_at_fermi_level_per_eV_per_atom": 0.46, "unenhanced_sommerfeld_coefficient_mJ_per_K2_per_mol_of_atoms": 1.08, "density_g_per_cm3": 11.03, "volume_Å3_per_atom": 14.92, "magnetic_order": "none", "dimensions_of_bonding": 3, "is_polar": true, "nearest_neighbours_Å": {"Pd–Ga": 2.56}, "neighbours": {"Pd1": "3 Ga (1 at 2.56, 1 at 2.61 and 1 at 2.98 Å) and 8 Pd at 2.70 to 2.85 Å", "Pd2": "3 Ga (1 at 2.61, 1 at 2.86 and 1 at 3.03 Å) and 9 Pd at 2.66 to 2.85 Å", "Ga": "12 Pd at 2.56 to 3.03 Å [distorted anticuboctahedron]"}, "lowest_mixture_of_other_formulas": [{"formula": "Pd5Ga", "space_group": "Pnma", "share_of_atoms": 0.7, "formation_energy_eV_per_atom": -0.351, "structure_is_by_analogy": true}, {"formula": "Pd13Ga5", "space_group": "C2/m", "share_of_atoms": 0.3, "formation_energy_eV_per_atom": -0.558, "structure_is_from": "the Materials Project"}], "energy_above_that_mixture_meV_per_atom": 69}, "structure": {"cell": {"a": 9.521, "b": 13.107, "c": 4.783}, "sites": [["Pd", "16b", 0.0345, 0.197, 0], ["Pd", "16b", 0.0384, 0.0976, 0.5037], ["Ga", "8a", 0, 0, 0.034]], "relaxed_in": "r²SCAN", "before_relaxation": {"source": "a calculated one from the Alexandria database", "space_group": "Fdd2", "cell": {"a": 9.623, "b": 13.251, "c": 4.817}, "sites": [["Pd", "16b", 0.033, 0.1976, 0], ["Pd", "16b", 0.0369, 0.0976, 0.5045], ["Ga", "8a", 0, 0, 0.0331]]}}, "notes_on_the_results": {"notes": ["No lower state came from starting with parallel spins."]}, "run_times": {"relaxation_and_ground_state": ["The learned potential PET-MAD, first guess at the structure, which DFT may not use (10 atoms): 17 s on 4 vCPUs (AMD EPYC).", "r²SCAN single point, 5 runs (10 atoms): from 16 s (240 k-points, spin-polarised, light settings) to 37 s (648 k-points) on 4 vCPUs, summing to 2.0 min.", "r²SCAN relaxation (10 atoms, 256 k-points, 6 steps): 24 s on 16 vCPUs (Intel Xeon).", "r²SCAN single point with band energies (10 atoms, 324 k-points, bands at 258 k-points): 22 s on 16 vCPUs (AMD EPYC).", "Together these used 21 vCPU-minutes."]}}